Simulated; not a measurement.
{"formula": "SrOs2P2", "space_group": "I4/mmm", "property": "plasma frequency and Fermi velocity", "method": {"name": "r²SCAN", "program": "The DFT code and BoltzTraP2 26.3.1", "known_error": "In our tests on 28 metals, its plasma frequencies missed the measured ones by 13% in the median and were mostly too high, most of all in the magnets Fe and FeSn, at 1.7 and 2.6 times the measured."}, "notes": ["BoltzTraP2 interpolated the bands from 187 irreducible k-points. The sums over the Fermi surface are at 300 K, without spin–orbit coupling. The plasma frequency is Drude's, unscreened. All electrons are taken to have one mean free path λ, which isn't calculated. Correlations that make electrons heavier are left out."], "structure": {"cell": {"a": 4.055, "c": 11.374}, "sites": [["Sr", "2a", 0, 0, 0], ["Os", "4d", 0, 0.5, 0.25], ["P", "4e", 0, 0, 0.3503]], "relaxed_in": "r²SCAN", "starting_structure": "a calculated one from the Materials Project"}, "values": {"plasma_frequency_eV": 3.68, "rms_fermi_velocity_1e5_m_per_s": 5.26, "resistivity_times_mean_free_path_1e-16_ohm_m2": 20.1, "lowest_plasma_frequency_eV": 3.13, "highest_plasma_frequency_eV": 3.92, "resistivity_times_mean_free_path_along_best_axis_1e-16_ohm_m2": 18.2, "resistivity_times_mean_free_path_along_worst_axis_1e-16_ohm_m2": 25.4}, "ground_state": {"method": "r²SCAN", "program": "dft", "energy_above_hull_meV_per_atom": 0, "magnetic_order": "none"}, "notes_on_the_results": {"notes": ["The plasma frequency is 3.92 eV in the ab plane and 3.13 along c, with a root mean square of 3.68. On their own k-mesh, these sums have 0.35 states per eV and atom at the Fermi level.", "The resistivity times λ is 18.2 × 10⁻¹⁶ Ω m² in the ab plane and 25.4 along c, with a harmonic mean of 20.1."]}, "run_times": {"this_property": ["r²SCAN single point with band energies, 3 runs (5 atoms, 512 k-points): from 7 s (bands at 87 k-points) to 13 s (bands at 320 k-points) on 4 vCPUs (AMD EPYC), summing to 31 s.", "BoltzTraP2, band interpolation and Boltzmann transport, 2 runs (5 atoms, 6 bands): 6 s (87 irreducible k-points) and 6 s (187 irreducible k-points) on 4 vCPUs (AMD EPYC).", "Together these used 2.9 vCPU-minutes."]}}